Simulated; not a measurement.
{"formula": "CaBe13", "space_group": "Fm-3c", "property": "surface energy and work function", "of": {"face": "(1 0 0)", "termination": "half a plane of Ca, with 2 Be at 0.75 Å beneath it as cut"}, "method": {"name": "r²SCAN on a slab", "program": "dft", "known_error": "In our r²SCAN tests, work functions were 0.2 eV too low on average and up to 0.7 (37 faces of 16 crystals), and five elements' mean surface energies within 21% of measurement; compounds' are untested."}, "notes": ["The surface stress is rough: in our test on one face of a metal, it went from 0.8 to 1.9 N/m with the mesh and the thickness.", "The cut leaves half of one plane on each side, and a face that ends in a whole plane can have very different values.", "The slab is bare and stoichiometric. A learned potential (PET-OMat) chose its cut and starting positions, from which r²SCAN relaxed it. A reconstruction may have been missed, and no other thickness was tried."], "values": {"surface_energy_J_per_m2": 1.98, "work_function_eV": 3.4, "tensile_surface_stress_averaged_over_directions_N_per_m": 1.0, "outer_atoms_move_out_from_slab_middle_A": {"Ca": 0.01}}, "structure": {"cell": {"a": 10.247}, "sites": [["Ca", "8a", 0.25, 0.25, 0.25], ["Be", "8b", 0, 0, 0], ["Be", "96i", 0, 0.1119, 0.1766]], "relaxed_in": "r²SCAN", "starting_structure": "a calculated one from the Materials Project", "slab": {"atoms": 56, "thickness_A": 10.2, "surface_cell": {"a": 7.25, "b": 7.25, "gamma": 90.0}}}, "ground_state": {"method": "r²SCAN", "program": "dft", "energy_above_hull_meV_per_atom": 0, "magnetic_order": "none"}, "notes_on_the_results": {"notes": ["The cut breaks 45.7 Ca–Be (3.02 Å) and 30.5 Be–Be (2.21 to 2.27 Å) bonds per nm², for the two new faces together.", "Another cut of this face gives 2.04 J/m², as the mean of its two sides."]}, "run_times": {"this_property": ["The learned potential PET-OMat, first guess at the structure, which DFT may not use (28 atoms): 9 s on 4 vCPUs (Intel Xeon).", "The learned potential PET-OMat, screening and relaxations of candidate slabs, 4 runs: from 90 s (at most 112 atoms, 1 face) to 6.0 min (at most 200 atoms, 5 faces) on 16 vCPUs (AMD EPYC), summing to 15 min.", "r²SCAN relaxation in a fixed cell, 7 runs (cell with vacuum): from 15 s (56 atoms, 25 k-points, 4 steps) to 2.0 min (112 atoms, 15 k-points, 5 steps) on 16 vCPUs, summing to 6.8 min.", "r²SCAN single point, 11 runs: from 13 s (28 atoms, 704 k-points) to 4.5 min (112 atoms, 40 k-points, cell with vacuum) on 16 vCPUs, summing to 14 min.", "Together these used 9.7 vCPU-hours.", "These runs were for 7 cuts of its faces together."]}}